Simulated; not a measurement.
{"formula": "ZnGaPS", "space_group": "R3m", "property": "spin–orbit splittings at the band edges", "method": {"name": "r²SCAN with spin–orbit coupling", "program": "dft", "known_error": "In our tests on 11 semiconductors with no atom heavier than tellurium, r²SCAN's split-off energies were typically 5% under the measured ones (in Carrier and Wei, arXiv:cond-mat/0403409), while its gaps are usually too narrow, and its spin splittings have had only one test against measurement (Sakano et al., arXiv:1205.3005)."}, "notes": ["The bands, and so the gap, were made self-consistent with spin–orbit coupling, with no atom moved.", "Coordinates of k are in the reciprocal axes of the conventional cell.", "The remaining notes are on the crystal's structure and ground state.", "The gap in r²SCAN is typically 20 to 30% too narrow, by our tests."], "structure": {"cell": {"a": 3.834, "c": 18.833}, "sites": [["Zn", "3a", 0, 0, 0], ["Ga", "3a", 0, 0, 0.4972], ["P", "3a", 0, 0, 0.1242], ["S", "3a", 0, 0, 0.6218]], "relaxed_in": "r²SCAN", "starting_structure": "a calculated one from the Materials Project"}, "values": {"r²SCAN_gap_without_the_coupling_eV": 2.28, "r²SCAN_gap_with_the_coupling_eV": 2.25, "valence_top_at": "Γ", "conduction_bottom_at": "zone-boundary point k = (0, 0.5, 1)", "valence_spin_splitting_meV": 0, "valence_spin_splitting_coefficient_α_eV_Å": "under 0.05", "conduction_spin_splitting_meV": 0, "conduction_spin_splitting_coefficient_α_eV_Å": 0.06}, "ground_state": {"method": "r²SCAN", "program": "dft", "energy_above_hull_meV_per_atom": 25, "magnetic_order": "none"}, "notes_on_the_results": {"notes": ["Without the coupling, the valence edge at Γ has three levels within 225 meV. With it, the second pair of levels there lies 54 meV lower than the first, and the third 257 meV lower. The closest fit to one threefold level has a split-off energy of 73 meV, with the reverse of the coupling's sign in p orbitals. That doesn't count as a value, since unrelated levels can fit an energy so far under their spread by chance.", "Without the coupling, the conduction edge isn't a threefold level that lies clear of the other bands, so it gets no split-off energy.", "Spins at the valence edge: the band's two branches lie within 1 meV of each other. Near Γ they have no splitting that is linear in k, or one with a coefficient under 0.05 eV Å.", "Spins at the conduction edge: the band's two branches lie within 1 meV of each other. Near the zone-boundary point k = (0, 0.5, 1) they part by 2αk, with a linear coefficient α of 0.06 eV Å roughly along [1 2 0] and next to nothing across it. The spins mix Rashba's pattern with Dresselhaus's. Their component along any one axis makes up at most 84% of their squared length, with each direction of k weighted by its splitting squared. The points that are equivalent to it, or nearly, have other axes, and over them all the share is 50%."]}, "run_times": {"this_property": ["r²SCAN+SOC single point with band energies (4 atoms, 108 k-points, with a search for the band edges): 32 s on 4 vCPUs (AMD EPYC)."]}}